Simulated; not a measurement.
{"formula": "La3MnS6", "space_group": "Cmc2_1", "property": "phonon spectrum", "method": {"name": "harmonic phonons by finite displacements in r²SCAN+rVV10", "program": "The DFT code for the forces and phonopy 4.13 for the interpolation, with our own scripts for the force constants and sums", "known_error": "In our tests on crystals that r²SCAN makes magnetic metals, the highest optical frequency at Γ, without any longitudinal shift, was typically 4% from the measured one and at worst 19% (12 crystals), but it gave a stable ferromagnet (hcp Co) a large imaginary mode in two programs."}, "notes": ["The force constants are from frozen waves at 6 distinct wavevectors, on a superlattice that is at least 13 Å across. The softest waves were calculated again with more k-points.", "The electrons are smeared by 0.15 eV, which weakens any anomaly that comes from the Fermi surface.", "The sums over the modes are given whether or not the crystal survives to each temperature, and leave out anharmonicity, thermal expansion, the electrons' part and the spins' part.", "The k-points can move a metal's low modes far: in our tests a denser mesh raised one by half in one metal, and made a large imaginary one real in another.", "An instability that the Fermi surface causes between the calculated wavevectors could be missed, as could a weak one to a uniform strain.", "The Debye temperature is that of a Debye spectrum with the same mean frequency, and can lie far from the usual one, which rests on the sound waves.", "The dispersion's lines are in the reciprocal axes of the conventional cell, and run from Γ up to the wave that doubles the primitive cell. A point with * is interpolated, which is least sure for the lowest branches, and can make a real mode imaginary.", "Wavevectors q are in the reciprocal axes of the conventional cell. After ≡ comes the shortest equivalent one.", "The remaining notes are on the crystal's structure and ground state.", "Without a U, r²SCAN+rVV10 can turn an insulating sulfide or selenide with moments into a metal, as r²SCAN did GaV₄S₈ in our tests, though most such metals had no gap in HSE06 either.", "r²SCAN+rVV10 can give a metal moments that are too large, or that the real one lacks, and can choose the wrong order."], "caution": "Some of these results are doubtful; see the notes after them.", "structure": {"cell": {"a": 10.924, "b": 13.968, "c": 6.795}, "sites": [["La", "4a", 0, 0.1036, 0], ["La", "8b", 0.1828, 0.4001, 0.0635], ["Mn", "4a", 0, 0.3035, 0.6048], ["S", "4a", 0, 0.2802, 0.2676], ["S", "4a", 0, 0.4603, 0.7443], ["S", "8b", 0.1574, 0.2384, 0.7742], ["S", "8b", 0.1617, 0.0203, 0.2831]], "relaxed_in": "r²SCAN+rVV10", "starting_structure": "a calculated one from the Alexandria database"}, "values": {"has_imaginary_modes": false, "highest_frequency_cm-1": 352, "optical_frequencies_at_gamma_cm-1": [56, 60, 65, 69, 73, 73, 79, 79, 86, 91, 91, 95, 101, 107, 112, 113, 118, 126, 134, 135, 147, 151, 152, 164, 166, 167, 169, 181, 181, 183, 186, 187, 190, 194, 202, 204, 205, 205, 214, 214, 220, 223, 224, 231, 248, 262, 272, 275, 278, 289, 302, 306, 313, 321, 324, 334, 335], "frequencies_at_zone_boundary_cm-1": {"q = (1, 0, 0) ≡ (0, 1, 0)": [28, 43, 50, 51, 51, 60, 61, 68, 82, 83, 86, 89, 92, 95, 97, 103, 104, 107, 115, 122, 124, 124, 131, 137, 150, 151, 154, 163, 164, 168, 175, 177, 178, 189, 191, 196, 198, 201, 203, 206, 207, 216, 221, 221, 224, 225, 228, 245, 247, 254, 262, 293, 297, 304, 308, 317, 320, 321, 330, 339], "q = (1/2, 1/2, 0)": [32, 36, 37, 43, 68, 69, 74, 75, 79, 81, 82, 82, 86, 88, 96, 101, 105, 111, 112, 117, 122, 125, 126, 143, 154, 158, 161, 162, 162, 171, 173, 181, 183, 188, 193, 193, 195, 200, 204, 206, 211, 213, 215, 216, 223, 228, 236, 249, 252, 254, 276, 280, 291, 302, 308, 313, 324, 327, 333, 334], "q = (0, 0, 1/2)": [36, 36, 46, 46, 60, 60, 70, 70, 74, 74, 80, 80, 94, 94, 98, 98, 111, 111, 121, 121, 125, 125, 144, 144, 159, 159, 169, 169, 171, 171, 182, 182, 186, 186, 188, 188, 189, 189, 202, 202, 206, 206, 220, 220, 232, 232, 240, 240, 261, 261, 277, 277, 279, 279, 297, 297, 328, 328, 351, 351], "q = (1/2, 1/2, 1/2)": [46, 46, 60, 60, 65, 65, 69, 69, 73, 73, 78, 78, 89, 89, 99, 99, 111, 111, 119, 119, 127, 127, 140, 140, 160, 160, 164, 164, 171, 171, 178, 178, 186, 186, 192, 192, 197, 197, 202, 202, 212, 212, 221, 221, 226, 226, 239, 239, 262, 262, 270, 270, 288, 288, 298, 298, 329, 329, 347, 347], "q = (1, 0, 1/2)": [52, 52, 62, 62, 64, 64, 73, 73, 78, 78, 85, 85, 85, 85, 97, 97, 110, 110, 119, 119, 124, 124, 136, 136, 154, 154, 166, 166, 172, 172, 174, 174, 188, 188, 192, 192, 195, 195, 207, 207, 216, 216, 218, 218, 230, 230, 233, 233, 255, 255, 277, 277, 281, 281, 301, 301, 330, 330, 345, 345]}, "dispersion_cm-1": {"(ζ, 0, 0)": {"ζ = 0": [0, 0, 0, 56, 60, 65, 69, 73, 73, 79, 79, 86, 91, 91, 95, 101, 107, 112, 113, 118, 126, 134, 135, 147, 151, 152, 164, 166, 167, 169, 181, 181, 183, 186, 187, 190, 194, 202, 204, 205, 205, 214, 214, 220, 223, 225, 231, 248, 262, 272, 275, 278, 289, 302, 306, 313, 321, 324, 334, 335], "ζ = 1/2*": [21, 25, 52, 58, 61, 68, 69, 70, 74, 81, 82, 86, 89, 93, 97, 99, 106, 106, 114, 117, 124, 128, 129, 138, 157, 157, 159, 162, 163, 171, 179, 180, 181, 189, 189, 193, 197, 202, 202, 205, 207, 213, 214, 216, 223, 231, 236, 247, 249, 257, 273, 282, 291, 306, 306, 313, 324, 326, 332, 335], "ζ = 1": [28, 43, 50, 51, 51, 60, 61, 68, 82, 83, 86, 89, 92, 95, 97, 103, 104, 107, 115, 122, 124, 124, 131, 137, 150, 151, 154, 163, 164, 168, 175, 177, 178, 189, 191, 196, 198, 201, 203, 206, 207, 216, 221, 221, 224, 225, 228, 245, 247, 254, 262, 293, 297, 304, 308, 317, 320, 321, 330, 339]}, "(0, ζ, 0)": {"ζ = 0": [0, 0, 0, 56, 60, 65, 69, 73, 73, 79, 79, 86, 91, 91, 95, 101, 107, 112, 113, 118, 126, 134, 135, 147, 151, 152, 164, 166, 167, 169, 181, 181, 183, 186, 187, 190, 194, 202, 204, 205, 205, 214, 214, 220, 223, 225, 231, 248, 262, 272, 275, 278, 289, 302, 306, 313, 321, 324, 334, 335], "ζ = 1/2*": [21, 25, 44, 47, 57, 60, 71, 71, 76, 77, 80, 86, 93, 95, 97, 105, 105, 109, 113, 120, 123, 131, 132, 141, 150, 154, 160, 161, 166, 168, 178, 178, 180, 187, 188, 195, 198, 201, 203, 203, 210, 215, 220, 220, 224, 225, 230, 246, 252, 262, 267, 289, 294, 303, 306, 315, 321, 322, 332, 338], "ζ = 1": [28, 43, 50, 51, 51, 60, 61, 68, 82, 83, 86, 89, 92, 95, 97, 103, 104, 107, 115, 122, 124, 124, 131, 137, 150, 151, 154, 163, 164, 168, 175, 177, 178, 189, 191, 196, 198, 201, 203, 206, 207, 216, 221, 221, 224, 225, 228, 245, 247, 254, 262, 293, 297, 304, 308, 317, 320, 321, 330, 339]}, "(0, 0, ζ)": {"ζ = 0": [0, 0, 0, 56, 60, 65, 69, 73, 73, 79, 79, 86, 91, 91, 95, 101, 107, 112, 113, 118, 126, 134, 135, 147, 151, 152, 164, 166, 167, 169, 181, 181, 183, 186, 187, 190, 194, 202, 204, 205, 205, 214, 214, 220, 223, 225, 231, 248, 262, 272, 275, 278, 289, 302, 306, 313, 321, 324, 334, 335], "ζ = 1/4*": [18, 23, 53, 56, 57, 63, 64, 73, 75, 77, 80, 82, 92, 93, 94, 94, 105, 111, 115, 123, 124, 130, 135, 150, 154, 160, 166, 169, 170, 171, 182, 182, 183, 186, 187, 189, 195, 196, 203, 207, 208, 211, 218, 222, 224, 228, 229, 246, 260, 266, 269, 279, 280, 295, 300, 302, 323, 333, 339, 347], "ζ = 1/2": [36, 36, 46, 46, 60, 60, 70, 70, 74, 74, 80, 80, 94, 94, 98, 98, 111, 111, 121, 121, 125, 125, 144, 144, 159, 159, 169, 169, 171, 171, 182, 182, 186, 186, 188, 188, 189, 189, 202, 202, 206, 206, 220, 220, 232, 232, 240, 240, 261, 261, 277, 277, 279, 279, 297, 297, 328, 328, 351, 351]}}, "density_of_states": {"bin_width_cm-1": 20, "percent_of_modes": [0, 2, 5, 9, 10, 7, 6, 5, 10, 10, 10, 6, 4, 4, 5, 3, 5, 2]}, "mean_frequency_cm-1": 173, "mean_frequency_by_element_cm-1": {"La": 105, "Mn": 190, "S": 204}, "debye_temperature_of_the_mean_frequency_K": 332, "widest_gap_cm-1": 0, "zero_point_energy_meV_per_atom": 32.2, "vibrational_free_energy_meV_per_atom": {"50 K": 32, "100 K": 27, "200 K": 8, "298 K": -22, "600 K": -157, "1000 K": -396}, "vibrational_entropy_J_per_K_mol_atoms": {"50 K": 4.1, "100 K": 11.9, "200 K": 24.9, "298 K": 33.9, "600 K": 50.7, "1000 K": 63.3}, "isochoric_heat_capacity_J_per_K_mol_atoms": {"50 K": 7.4, "100 K": 15.4, "200 K": 21.5, "298 K": 23.3, "600 K": 24.5, "1000 K": 24.8}, "isochoric_specific_heat_at_298_K_J_per_g_K": 0.351, "mean_on_site_force_constant_N_per_m": {"La": 115, "Mn": 153, "S": 88}, "rms_displacement_along_one_axis_at_298_K_Å": {"La": 0.103, "Mn": 0.113, "S": 0.115}, "rms_displacement_along_one_axis_at_0_K_Å": {"La": 0.039, "Mn": 0.049, "S": 0.056}, "rms_displacement_by_axis_at_298_K_Å": {"La": {"a": 0.102, "b": 0.106, "c": 0.101}, "Mn": {"a": 0.129, "b": 0.111, "c": 0.096}, "S": {"a": 0.118, "b": 0.116, "c": 0.111}}}, "ground_state": {"method": "r²SCAN+rVV10", "program": "dft", "energy_above_hull_meV_per_atom": 96, "magnetic_order": "ferromagnetic", "kind_of_order_is_decided_in_this_method": false}, "notes_on_the_results": {"notes": ["The zone's boundary is listed only where a wave doubles the cell. The softest mode there has 64% of its kinetic energy on La and 31% on S. S moves furthest.", "The spectrum has no gap wider than 6 cm⁻¹.", "It's calculated as a metal, without LO–TO splitting, so if the real crystal has a gap, the top of each band of modes may be too low.", "The forces are those of its calculated ferromagnetic order at 0 K.", "The remaining notes are on the crystal's structure and ground state.", "The magnetic order is undecided, since the lowest states are too close to rank with confidence."]}, "run_times": {"this_property": ["r²SCAN+rVV10 single point, 164 runs (spin-polarised): from 41 s (20 atoms, 128 k-points) to 14 min (40 atoms, 128 k-points) on 16 vCPUs, summing to 10 h.", "phonopy, phonon spectrum and thermal properties from given force constants (20 atoms): 2 s on 4 vCPUs (AMD EPYC).", "phonopy, phonon density of states from given force constants (20 atoms): 1 s on 4 vCPUs (AMD EPYC).", "phonopy, phonon dispersion from given force constants (20 atoms): 2 s on 4 vCPUs (AMD EPYC).", "Together these used 167 vCPU-hours."]}}